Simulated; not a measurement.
{"material": "amorphous SiO₂/largely crystalline HfO₂ with an oxide layer of 50% Sm and 50% V", "family": "dipole layers between amorphous silica and largely crystalline hafnia", "design": {"dopant": "Sm", "codopant": "V", "share": 50}, "added_cations_1e14_per_cm2": {"Sm": 3.63, "V": 3.63}, "method": "Learned potentials made this structure. NEP89 quenched the two films, and PET-MAD relaxed them, and then, with every mass set to 25 u, melted the middle of the stack at 5000 K, held it at 3200 K for 4.5 ps, cooled it to 1400 K in 9 ps and then to 100 K, and relaxed it. r²SCAN in our DFT code at 500 eV (PAW, Γ point, dipole correction) then relaxed it for up to 12 steps, towards 0.12 eV/Å. Atoms tagged 0 stayed where the potentials put them, and those tagged 2 moved as one body. The undoped stacks' and crystalline oxides' values were calculated beforehand in our DFT code, with the same PAW files. A threshold shift is the vacuum step of a blank, which is the same stack with a layer of HfO₂, less this stack's. The learned potential is poor for open 4f shells, so it melted Y in place of Sm, and only the DFT relaxation tells the two apart. There Sm is trivalent, with its 4f electrons held in the core, so their levels are left out of the gap.", "check_against_measurements": "This method missed its check: for six elements, differences between mean shifts were 0.32 V off, where 0.25 was allowed and predicting no change gives 0.44. That supports a large change's direction, and not its size. The other quantities are unchecked. No measured shift was compared for Sm. No measured shift was compared for V.", "limits": "There is no silicon channel, gate metal or fixed charge, and the layer was put at the interface by hand. The potentials have no explicit long-range electrostatics. PET-MAD's energies favour large dipoles more than r²SCAN's do, so it probably exaggerates differences between layers. The slab's free faces can set its gap. The melt's height is fixed by an assumed volume for each oxide, which the added thickness mostly repeats.", "note": "This is one small glass. Its step scatters from glass to glass by 0.6 to 1.2 V, depending on the layer, so only the mean of many is a prediction. A state's shares are as our DFT code divides it among the atoms, and another division would give other shares.", "caution": "Some of these results are doubtful; see the notes after them.", "zero_of_the_shifts": "The blank only adds HfO₂ to HfO₂, which should shift nothing, yet its vacuum step lies 0.26 ± 0.05 V from that of the stack with no layer, for an unknown cause. So the zero of these shifts is unsure by about that much, and those from the blank were mostly more negative than the measured ones. This layer's mean shift is negative from the blank and positive from the stack with no layer, so the calculation doesn't show which way it moves a threshold.", "threshold_shift_of_all_cells_V": {"mean": -0.241, "standard_error": 0.066, "cells": 127, "mean_from_the_stack_with_no_layer": 0.026}, "r2SCAN": {"vacuum_step_hafnia_less_silica_eV": -2.684, "slab_gap_eV": 2.218, "highest_filled_state_shares": {"O": 0.95, "Si": 0.03, "Hf": 0.0, "Sm": 0.01, "V": 0.0}, "lowest_empty_state_shares": {"O": 0.26, "Si": 0.0, "Hf": 0.0, "Sm": 0.01, "V": 0.72}, "threshold_shift_V": 1.389, "largest_force_left_eV_per_angstrom": 0.078, "dopants": {"Sm": {"effective_coordination_number": 5.34, "oxygen_bond_angstrom": 2.312, "share_of_its_oxygens_on_Si": 0.35, "share_of_its_oxygens_on_Hf": 0.61}, "V": {"effective_coordination_number": 3.63, "oxygen_bond_angstrom": 1.702, "share_of_its_oxygens_on_Si": 0.21, "share_of_its_oxygens_on_Hf": 0.36}}, "Si_O_Si_bridges": 42, "oxygens_on_one_Si": 12, "O_O_bonds": 0}, "structure_from_the_learned_potentials": {"cell_angstrom": [10.5, 10.5, 30.0], "elements": "O O Si O O O O Si O O O Si O O O Si O Si Si O O O O O O O Si O Si Si O O O Si O O Si O Si O Si O O O O Si O O Si O Si O O O O Si O O Si O O Si Si O O Si Si O Si Si O O O O Hf O O O O O O O O O Hf Hf O Hf Hf O O Hf O Hf O O O Hf O Hf Hf O O O O O O Hf Hf O O O Hf Hf O O Hf O Hf O O Hf O O O Hf O O O O Hf Hf O Hf O O O Hf O O O O Hf Hf O O Sm O O Sm V O O V V O Sm O Sm O V O O O O O O O", "tags": "100010011000011001001011001001101010111110011001111100111000010011110011221211122212221211122112112121212221221112121211222212211112221121112121111111111111111111111111", "positions_angstrom": [[5.598, 2.234, 14.455], [10.329, 9.98, 5.639], [3.38, 1.358, 6.342], [6.757, 5.049, 8.536], [1.019, 9.235, 9.96], [6.169, 8.656, 5.838], [4.841, 9.188, 8.021], [1.521, 5.66, 17.356], [6.562, 4.66, 11.102], [3.032, 5.545, 5.413], [8.821, 7.913, 5.715], [7.364, 7.682, 6.382], [7.902, 3.769, 6.567], [6.546, 8.713, 10.201], [2.743, 2.124, 10.535], [0.332, 0.782, 6.457], [10.494, 8.426, 7.747], [3.923, 2.151, 9.428], [10.331, 9.633, 8.836], [9.469, 2.91, 8.563], [9.103, 4.44, 10.643], [4.723, 3.605, 9.163], [8.165, 8.912, 12.271], [5.028, 1.124, 10.028], [10.488, 4.592, 6.858], [1.016, 7.548, 5.448], [10.192, 3.56, 9.877], [3.54, 8.05, 6.076], [9.413, 3.357, 7.002], [7.817, 9.526, 10.864], [7.778, 4.778, 15.429], [0.295, 0.471, 8.06], [0.261, 2.487, 10.921], [10.304, 8.426, 6.117], [1.568, 8.958, 14.821], [1.853, 0.997, 6.021], [1.17, 9.222, 11.585], [2.411, 4.323, 16.953], [1.572, 1.872, 11.698], [0.164, 5.942, 16.637], [8.807, 3.772, 14.534], [9.912, 2.078, 6.135], [6.963, 6.157, 6.078], [7.068, 2.628, 9.458], [0.864, 4.575, 9.33], [3.625, 4.202, 6.18], [1.872, 6.428, 7.579], [0.064, 8.192, 12.218], [6.412, 9.019, 8.619], [7.386, 0.573, 11.023], [6.236, 4.009, 9.642], [9.012, 9.546, 9.744], [3.558, 1.579, 7.949], [3.666, 2.724, 5.49], [3.854, 7.734, 14.661], [6.609, 1.12, 9.714], [3.702, 10.34, 14.049], [4.324, 0.111, 5.875], [2.386, 6.914, 6.095], [5.187, 4.408, 6.547], [7.48, 7.823, 7.981], [9.116, 7.724, 12.823], [4.714, 9.126, 6.419], [2.556, 3.998, 7.403], [5.316, 0.088, 16.325], [8.056, 4.849, 11.78], [2.976, 8.839, 13.909], [1.164, 0.301, 11.977], [6.7, 4.818, 6.924], [1.29, 4.928, 7.815], [8.476, 6.346, 12.206], [6.914, 0.094, 8.457], [6.408, 5.769, 24.522], [1.157, 8.523, 22.762], [2.97, 3.685, 18.991], [1.149, 5.795, 22.57], [0.446, 0.709, 15.887], [9.782, 1.977, 20.738], [0.053, 0.19, 18.625], [4.661, 8.525, 22.75], [4.66, 0.55, 22.565], [6.408, 0.519, 24.518], [10.235, 8.63, 17.0], [2.905, 5.77, 24.516], [9.91, 9.643, 23.059], [8.156, 1.806, 24.154], [2.983, 4.647, 20.827], [8.156, 7.055, 24.152], [0.921, 0.721, 20.37], [4.229, 2.19, 19.31], [1.46, 2.492, 19.6], [4.657, 1.808, 24.148], [4.656, 3.273, 22.759], [4.763, 0.63, 20.442], [6.404, 4.682, 20.919], [9.907, 8.208, 24.587], [3.087, 7.23, 20.597], [8.154, 0.755, 20.438], [6.405, 8.21, 24.574], [4.743, 5.999, 20.417], [4.657, 7.06, 24.143], [6.474, 7.169, 20.602], [6.405, 2.96, 24.583], [6.458, 1.801, 20.615], [1.153, 3.271, 22.759], [9.904, 5.766, 24.522], [8.163, 8.52, 22.761], [9.757, 8.737, 19.108], [9.902, 4.39, 23.052], [9.904, 2.958, 24.579], [6.508, 7.913, 16.538], [8.312, 4.629, 18.946], [8.208, 5.981, 20.422], [2.904, 4.391, 23.052], [9.849, 9.874, 20.93], [2.911, 8.209, 24.573], [3.109, 8.525, 18.941], [9.911, 0.517, 24.531], [9.962, 3.402, 19.244], [8.217, 7.354, 18.65], [2.905, 2.959, 24.579], [2.91, 9.642, 23.048], [8.163, 0.544, 22.574], [4.658, 5.795, 22.566], [8.33, 2.027, 18.673], [1.156, 1.806, 24.151], [2.912, 0.518, 24.516], [4.819, 7.357, 18.633], [6.455, 9.511, 14.169], [6.416, 9.799, 20.915], [9.214, 1.347, 16.925], [6.407, 4.391, 23.053], [8.154, 3.266, 22.759], [1.154, 7.057, 24.151], [1.146, 5.155, 18.927], [8.001, 9.895, 18.928], [8.155, 5.794, 22.57], [1.135, 6.373, 20.586], [8.405, 2.388, 15.328], [2.803, 10.197, 20.626], [1.153, 0.548, 22.57], [10.415, 2.921, 17.318], [6.414, 9.642, 23.048], [6.47, 8.548, 19.157], [2.597, 6.892, 17.459], [1.163, 8.106, 19.373], [4.546, 6.672, 16.373], [9.792, 7.247, 20.654], [5.125, 4.771, 15.439], [1.385, 2.842, 15.239], [6.66, 9.524, 15.731], [4.694, 4.802, 18.777], [8.095, 3.838, 13.065], [1.002, 9.599, 16.316], [6.272, 3.569, 15.475], [6.147, 2.932, 16.964], [6.414, 3.352, 19.118], [1.885, 2.492, 13.146], [8.762, 6.778, 16.284], [8.121, 10.275, 16.177], [4.492, 0.989, 15.089], [4.796, 9.811, 18.942], [10.338, 4.099, 14.521], [10.003, 4.736, 20.916], [2.544, 8.667, 12.352], [3.34, 1.81, 15.894], [2.353, 9.639, 17.333], [9.059, 7.614, 14.412]]}, "structure_after_r2SCAN": {"cell_angstrom": [10.5, 10.5, 30.0], "elements": "O O Si O O O O Si O O O Si O O O Si O Si Si O O O O O O O Si O Si Si O O O Si O O Si O Si O Si O O O O Si O O Si O Si O O O O Si O O Si O O Si Si O O Si Si O Si Si O O O O Hf O O O O O O O O O Hf Hf O Hf Hf O O Hf O Hf O O O Hf O Hf Hf O O O O O O Hf Hf O O O Hf Hf O O Hf O Hf O O Hf O O O Hf O O O O Hf Hf O Hf O O O Hf O O O O Hf Hf O O Sm O O Sm V O O V V O Sm O Sm O V O O O O O O O", "tags": "100010011000011001001011001001101010111110011001111100111000010011110011221211122212221211122112112121212221221112121211222212211112221121112121111111111111111111111111", "positions_angstrom": [[5.627, 2.591, 13.825], [10.329, 9.98, 5.639], [3.38, 1.358, 6.342], [6.757, 5.049, 8.536], [1.053, 9.273, 9.894], [6.169, 8.656, 5.838], [4.841, 9.188, 8.021], [1.919, 6.13, 16.947], [6.499, 4.788, 11.06], [3.032, 5.545, 5.413], [8.821, 7.913, 5.715], [7.364, 7.682, 6.382], [7.902, 3.769, 6.567], [6.562, 8.735, 10.204], [2.688, 2.133, 10.417], [0.332, 0.782, 6.457], [10.494, 8.426, 7.747], [3.924, 2.159, 9.4], [10.331, 9.633, 8.836], [9.469, 2.91, 8.563], [9.061, 4.418, 10.68], [4.723, 3.605, 9.163], [8.356, 9.003, 12.179], [5.014, 1.152, 10.056], [10.488, 4.592, 6.858], [1.016, 7.548, 5.448], [10.163, 3.578, 9.869], [3.54, 8.05, 6.076], [9.413, 3.357, 7.002], [7.836, 9.574, 10.822], [7.93, 5.045, 15.298], [0.295, 0.471, 8.06], [0.206, 2.472, 10.886], [10.304, 8.426, 6.117], [1.851, 9.237, 14.496], [1.853, 0.997, 6.021], [1.27, 9.26, 11.49], [2.877, 4.832, 16.58], [1.558, 1.887, 11.583], [0.652, 6.238, 16.052], [8.932, 4.084, 14.361], [9.912, 2.078, 6.135], [6.963, 6.157, 6.078], [7.063, 2.661, 9.518], [0.832, 4.594, 9.333], [3.625, 4.202, 6.18], [1.872, 6.428, 7.579], [0.246, 8.155, 12.135], [6.41, 9.027, 8.615], [7.372, 0.6, 11.031], [6.214, 4.034, 9.637], [8.999, 9.59, 9.691], [3.558, 1.579, 7.949], [3.666, 2.724, 5.49], [4.162, 8.068, 14.367], [6.59, 1.147, 9.728], [3.935, 10.625, 13.643], [4.324, 0.111, 5.875], [2.386, 6.914, 6.095], [5.187, 4.408, 6.547], [7.48, 7.823, 7.981], [9.26, 7.787, 12.699], [4.714, 9.126, 6.419], [2.556, 3.998, 7.403], [5.651, 0.604, 15.848], [7.988, 4.98, 11.707], [3.254, 9.114, 13.583], [1.188, 0.326, 11.937], [6.7, 4.818, 6.924], [1.29, 4.928, 7.815], [8.509, 6.444, 12.116], [6.888, 0.119, 8.471], [6.74, 6.246, 24.079], [1.49, 9.0, 22.319], [3.308, 4.152, 18.582], [1.482, 6.272, 22.127], [0.76, 1.022, 15.526], [10.115, 2.45, 20.319], [0.402, 0.652, 18.234], [4.994, 9.002, 22.307], [4.993, 1.027, 22.122], [6.74, 0.996, 24.075], [10.588, 8.998, 16.701], [3.238, 6.247, 24.073], [10.243, 10.12, 22.616], [8.488, 2.283, 23.712], [3.32, 5.111, 20.397], [8.489, 7.532, 23.709], [1.262, 1.218, 19.961], [4.558, 2.672, 18.859], [1.792, 2.979, 19.199], [4.99, 2.285, 23.706], [4.989, 3.75, 22.316], [5.11, 1.118, 19.995], [6.759, 5.151, 20.432], [10.24, 8.685, 24.144], [3.404, 7.699, 20.224], [8.468, 1.247, 20.006], [6.738, 8.687, 24.131], [5.082, 6.494, 19.991], [4.99, 7.537, 23.7], [6.812, 7.657, 20.18], [6.738, 3.437, 24.14], [6.781, 2.302, 20.124], [1.486, 3.748, 22.316], [10.237, 6.243, 24.079], [8.496, 8.997, 22.319], [10.096, 9.202, 18.756], [10.235, 4.867, 22.609], [10.237, 3.435, 24.137], [6.755, 8.44, 16.432], [8.713, 5.186, 18.396], [8.533, 6.446, 19.993], [3.236, 4.868, 22.609], [10.174, 10.366, 20.515], [3.243, 8.686, 24.13], [3.438, 9.032, 18.563], [10.243, 0.994, 24.088], [10.295, 3.856, 18.803], [8.564, 7.838, 18.331], [3.237, 3.436, 24.136], [3.243, 10.119, 22.605], [8.496, 1.021, 22.131], [4.991, 6.272, 22.124], [8.673, 2.51, 18.262], [1.488, 2.283, 23.708], [3.244, 0.995, 24.073], [5.112, 7.846, 18.327], [6.654, 9.626, 13.868], [6.771, 10.3, 20.47], [9.567, 1.568, 16.63], [6.74, 4.868, 22.61], [8.486, 3.744, 22.316], [1.487, 7.534, 23.708], [1.451, 5.643, 18.488], [8.356, 10.411, 18.45], [8.487, 6.271, 22.127], [1.477, 6.855, 20.164], [8.854, 2.659, 15.111], [3.147, 10.682, 20.212], [1.485, 1.025, 22.127], [10.77, 3.275, 16.942], [6.746, 10.12, 22.605], [6.796, 9.019, 18.687], [2.917, 7.395, 17.111], [1.499, 8.608, 19.027], [4.904, 6.946, 16.051], [10.128, 7.711, 20.286], [5.273, 5.278, 14.465], [1.531, 3.406, 14.92], [6.931, 9.918, 15.388], [4.994, 5.342, 18.306], [7.853, 4.044, 13.09], [1.336, 9.953, 15.952], [6.294, 4.029, 14.711], [6.022, 3.552, 16.265], [6.741, 3.819, 18.472], [1.966, 2.622, 12.94], [9.083, 6.911, 16.17], [8.449, 10.627, 15.698], [4.648, 1.369, 14.638], [5.142, 10.314, 18.506], [10.362, 4.582, 14.001], [10.307, 5.193, 20.479], [2.747, 8.788, 12.081], [3.493, 2.136, 15.486], [2.704, 10.093, 16.947], [9.174, 7.789, 14.278]]}, "notes_on_the_results": {"known_limit": "Where our DFT code holds a lanthanide's 4f shell in the core, it uses pslibrary's PAW files with an added f projector. That projector was set by agreement with VASP, so a repeat in VASP isn't wholly independent. "}, "run_times": ["melt and quench of 2 cells with the learned potential PET-MAD, 64 runs (168 atoms): 2,203 to 5,305 s each on 4 vCPUs (AMD EPYC, Intel Xeon).", "r²SCAN relaxation in our DFT code, 128 runs (168 atoms): 153 to 782 s each on 16 vCPUs (AMD EPYC, Intel Xeon).", "HSE06 single point in our DFT code, 4 runs (168 atoms): 536 to 917 s each on 16 vCPUs (AMD EPYC)."]}